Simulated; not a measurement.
{"formula": "C5H6OS", "space_group": "P2_1/c", "property": "refractive index and optical absorption", "method": {"name": "r²SCAN+rVV10 by independent particles, moved to HSE06's gap, without excitons, local fields, phonons or spin–orbit coupling", "program": "dft", "known_error": "In our tests on three crystals of molecules or rare-gas atoms the refractive index was 6 to 9% too high, partly because their relaxed cells are denser than the measured ones."}, "notes": ["Local fields, which are strong in a molecule or a molecular ion, would lower the index most along its bonds, and can halve the birefringence, though they hardly changed a carbonate's.", "The onsets rest on HSE06's gap, which is too narrow in such crystals, and leave out excitons, which lower a real edge and so take back much of that error, or reverse it. In our two tests, that gap lay 0.3 and 0.4 eV above the measured edge of absorption.", "The remaining notes are on the crystal's structure and ground state.", "In a crystal of molecules, the gap in r²SCAN+rVV10 was typically 35 to 45% narrower than by G₀W₀ in our tests."], "values": {"refractive_index_at_long_wavelengths": 1.77, "electronic_permittivity": 3.13, "refractive_index_at_589_nm": 1.81, "refractive_index_at_589_nm_by_polarisation": {"along b": 1.74, "at 24° from c": 1.78, "at 40° from a": 1.91}, "birefringence_at_long_wavelengths": 0.155, "birefringence_at_589_nm": 0.172, "abbe_number": 26, "onset_of_direct_absorption_at_1_per_μm_eV": 4.68, "onset_above_band_gap_eV": 0.13, "onset_of_direct_absorption_at_10_per_μm_eV": 4.73, "direct_absorption_at_589_nm_per_μm": 0, "efficiency_of_an_ideal_solar_cell_0.5_μm_thick_by_direct_absorption_percent": 0.0}, "structure": {"cell": {"a": 10.909, "b": 7.435, "c": 6.706, "beta": 105.86}, "sites": [["C", "4e", 0.086, -0.0029, 0.3036], ["C", "4e", 0.1363, 0.1185, 0.1951], ["C", "4e", 0.1763, 0.572, 0.9827], ["C", "4e", 0.295, 0.0007, 0.5053], ["C", "4e", 0.3974, 0.6468, 0.3118], ["H", "4e", -0.0133, 0.5419, 0.7586], ["H", "4e", 0.0901, 0.1921, 0.056], ["H", "4e", 0.1546, 0.6704, 0.087], ["H", "4e", 0.331, 0.5924, 0.3927], ["H", "4e", 0.3656, 0.7201, 0.75], ["H", "4e", 0.4929, 0.6559, 0.4161], ["O", "4e", 0.4061, 0.5282, 0.1483], ["S", "4e", 0.2964, 0.152, 0.3094]], "relaxed_in": "r²SCAN+rVV10", "starting_structure": "a measured one from the Crystallography Open Database"}, "ground_state": {"method": "r²SCAN+rVV10", "program": "dft", "energy_above_hull_meV_per_atom": 238, "magnetic_order": "none"}, "notes_on_the_results": {"notes": ["Every transition is moved up by 0.82 eV, which makes the least direct gap 4.58 eV, as in HSE06. The band gap in HSE06 is 4.55 eV, and without phonons nothing is absorbed between the two.", "The transition across r²SCAN+rVV10's least direct gap, at Γ, is forbidden or nearly so: its Kane energy 2|p|²/m is under 0.01 eV. The first transition at that point whose mean Kane energy is 1 eV or more lies 0.69 eV higher.", "The polarisations' onsets lie close together: their spread, from where one reaches 1 per μm to where all do, is 0.06 eV.", "Up to 12 eV, the mean ε₂, smoothed by 0.1 eV, has 5 peaks, of which the lowest in energy and the most prominent are 2.9 at 5.0 eV, 4.3 at 6.2 eV, 2.0 at 7.7 eV and 3.0 at 9.3 eV.", "The remaining notes are on the crystal's structure and ground state.", "Its volume ends 5% smaller than in the measured structure from which it began. The calculation leaves out thermal and zero-point expansion."]}, "run_times": {"this_property": ["HSE06 single point with band energies (52 atoms, 12 k-points, bands at 7 k-points): 36 s on 16 vCPUs (Intel Xeon).", "r²SCAN+rVV10 single point with independent-particle optics (52 atoms, 36 k-points, 203 bands, k·p interpolation between the k-points): 23 s on 16 vCPUs (AMD EPYC).", "r²SCAN+rVV10 single point with independent-particle optics (52 atoms, 36 k-points, 1 k-point for the optics, 79 empty bands): 31 s on 16 vCPUs (Intel Xeon).", "Together these used 24 vCPU-minutes."]}}